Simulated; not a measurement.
{"formula": "Y2SbAs", "space_group": "R-3m", "property": "band gap", "method": {"name": "HSE06, without phonons or spin–orbit coupling, but for the values that name the coupling", "program": "dft", "known_error": "In our tests HSE06 closed several narrow gaps, of up to 0.3 eV, and an optical one of 0.75 eV. A zero can also be false where the real crystal has a lower symmetry."}, "structure": {"cell": {"a": 4.222, "c": 20.9}, "sites": [["Y", "6c", 0, 0, 0.2444], ["Sb", "3a", 0, 0, 0], ["As", "3b", 0, 0, 0.5]], "relaxed_in": "r²SCAN+rVV10", "starting_structure": "a calculated one from the Alexandria database"}, "values": {"band_gap_eV": 0.0, "band_gap_with_spin_orbit_eV": 0.0}, "ground_state": {"method": "r²SCAN+rVV10", "program": "dft", "energy_above_hull_meV_per_atom": 21, "band_gap_eV": 0.0, "band_gap_with_spin_orbit_eV": 0.0, "magnetic_order": "none"}, "notes_on_the_results": {"notes": ["When HSE06 is made self-consistent with spin–orbit coupling, there is still no gap."]}, "run_times": {"this_property": ["HSE06 single point with band energies (4 atoms, 196 k-points, bands at 1 k-point): 20 s on 16 vCPUs (Intel Xeon).", "r²SCAN+SOC single point with band energies (4 atoms, 256 k-points, with a search for the band edges over many further k-points): 9 s on 16 vCPUs (Intel Xeon).", "HSE06+SOC single point with band energies (4 atoms, 196 k-points, bands at 1 k-point): 84 s on 16 vCPUs (Intel Xeon).", "r²SCAN single point, 2 runs (4 atoms): 6 s (108 k-points) and 14 s (2,048 k-points) on 4 vCPUs (Intel Xeon).", "r²SCAN single point with band energies (4 atoms, 500 k-points, bands at 213 k-points): 13 s on 4 vCPUs (Intel Xeon).", "Together these used 32 vCPU-minutes."]}}